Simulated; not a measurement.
{"formula": "Na2MoO4", "space_group": "Fd-3m", "property": "the electronic and static permittivities, Born charges and optical vibrations at Γ", "method": {"name": "the dielectric response, starting from the crystal as relaxed in r²SCAN+rVV10", "program": "our DFT code", "run_in": "r²SCAN+rVV10", "as_run": ["Our DFT code calculated the response to a field by perturbation theory in r²SCAN, and the vibrations at Γ from displacements in r²SCAN+rVV10, for the relaxed crystal."], "by_quantity": ["birefringence: r²SCAN, of the electrons alone, at long wavelengths; in size", "electronic permittivity: r²SCAN", "refractive index: r²SCAN, of the electrons alone, at long wavelengths"], "in_general": "Perturbation theory gives the electronic permittivity and, except in most magnets, the Born charges. Where it can't take the ground state's functional, another stands in. Harmonic vibrations give the ions' part. Against measurements, r²SCAN's electronic permittivity was typically 5% off (HSE06's 2%), at worst 31% high or 66% low, and the top frequency 3%. Across 120 crystals, r²SCAN's static permittivity was typically 4% off below 20, and 21% above. Our DFT code gives the electrons' response and force constants. A repeat uses VASP. Our own scripts take slopes where runs give only forces or Berry phases, impose symmetry and sum rules, find the modes, and apply Gonze and Lee's formulas."}, "notes": ["Our DFT code calculated the response to a field by perturbation theory in r²SCAN, and the vibrations at Γ from displacements in r²SCAN+rVV10, for the relaxed crystal."], "structure": {"origin_choice": 2, "cell": {"a": 9.015}, "sites": [["Na", "16c", 0, 0, 0], ["Mo", "8b", 0.375, 0.375, 0.375], ["O", "32e", 0.2615, 0.2615, 0.2615]], "relaxed_in": "r²SCAN+rVV10", "starting_structure": "a measured one from the Crystallography Open Database"}, "values": {"electronic_permittivity": "2.83 (in r²SCAN)", "static_permittivity": 5.7, "refractive_index": "1.682 (in r²SCAN)", "birefringence": "0 (in r²SCAN)", "lowest_optical_vibration_at_Γ_in_cm⁻¹": 126, "highest_vibration_at_Γ_without_the_longitudinal_shift_in_cm⁻¹": 913, "highest_vibration_at_Γ_with_the_longitudinal_shift_in_cm⁻¹": 920}, "notes_on_the_results": {"notes": ["Electronic permittivity ε∞, with the ions held: 2.83. Well below the gap and above the vibrations, the mean gives a refractive index of 1.682.", "Born charges in e, as means over directions: Na +1.24 (principal values +0.76, +1.48 and +1.48), Mo +3.38, O −1.47 (principal values −2.63, −0.88 and −0.88).", "Static permittivity, with the ions free and the cell held: 5.72. Of the 2.89 that the ions add to the mean, 1.41 comes from the vibration at 239 cm⁻¹ (kinetic energy 90% Na), 0.54 from that at 839 cm⁻¹ (79% O and 21% Mo) and 0.48 from that at 186 cm⁻¹ (77% Na and 17% Mo). The polar vibrations' mean frequency, weighted by what each adds and taken over inverse squares, is 256 cm⁻¹.", "Optical vibrations at Γ, without the longitudinal shift, in cm⁻¹: 126 (×3), 129 (×3), 182 (×3), 186* (×3), 214 (×2), 239* (×3), 256 (×3), 293, 311 (×2), 315* (×3), 382 (×2), 390 (×3), 821 (×3), 839* (×3), 908, 913. Those marked * are infrared-active. The lowest one's kinetic energy is 70% Mo and 30% O, and the highest one's 100% O. With the field that a long polar wave brings, the highest frequency in any direction is 920 cm⁻¹, and that vibration's kinetic energy is 79% O and 20% Mo."]}, "run_times": {"this_calculation": ["Our DFT code, r²SCAN+rVV10 finite-difference Γ-point phonons with their ground state (14 atoms, 4×4×4 k-mesh): 2.6 min on 16 vCPUs (AMD EPYC).", "Our DFT code, r²SCAN DFPT permittivity and Born charges with their ground state (14 atoms, 4×4×4 k-mesh): 21 s on 4 vCPUs (AMD EPYC).", "Together these used 43 vCPU-minutes."]}}